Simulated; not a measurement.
{"formula": "HgHfGeO5", "space_group": "C2/c", "property": "Bader charges", "method": {"name": "r²SCAN, with Bader's analysis of the density", "program": "our DFT code", "known_error": "In our tests on over 100 crystals, our DFT code's and VASP's mean charges of an element differed by 0.01 e in the median, and by about 0.3 e at most, in perchlorates, where our DFT code's match a calculation with all the electrons."}, "notes": ["Sites are numbered by element in the order of the structure's list, and are given only where an element's atoms differ by 0.05 e or more.", "A Bader charge is not an oxidation state: in a salt it's usually smaller, and in an alloy it also counts how the atoms share the space.", "Our own script averages the atoms' charges, and gives any maximum of the density on a bond between two like atoms of a non-metal or metalloid to those atoms.", "The values leave out spin–orbit coupling.", "The remaining notes are on the crystal's structure and ground state.", "The gap in r²SCAN is typically 20 to 30% too narrow, by our tests."], "values": {"mean_charges_e": {"Hg": 1.12, "Hf": 2.79, "Ge": 2.49, "O": -1.28}, "charges_of_unlike_sites_e": {"O1": -1.23, "O2": -1.31, "O3": -1.27}, "mean_basin_volumes_Å3": {"Hg": 20.6, "Hf": 9.9, "Ge": 8.1, "O": 15.1}}, "structure": {"cell": {"a": 7.437, "b": 8.835, "c": 7.809, "beta": 117.03}, "sites": [["Hg", "4e", 0, 0.3201, 0.25], ["Hf", "4a", 0, 0, 0], ["Ge", "4e", 0, 0.6674, 0.25], ["O", "4e", 0, 0.0812, 0.25], ["O", "8f", 0.0623, 0.2193, 0.603], ["O", "8f", 0.1886, 0.4646, 0.8852]], "relaxed_in": "r²SCAN", "starting_structure": "a calculated one from the Alexandria database"}, "ground_state": {"method": "r²SCAN", "program": "our DFT code", "energy_above_hull_meV_per_atom": 48, "magnetic_order": "none"}, "run_times": {"this_property": ["Our DFT code, r²SCAN single point with Bader charges (16 atoms, 175 k-points): 10 s on 16 vCPUs (Intel Xeon)."]}}